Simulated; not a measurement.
{"film": "amorphous InGaZnO₄", "defect": "one F in place of an O", "series": "F atoms in place of O in amorphous InGaZnO₄, from site to site", "method": "Plane-wave PAW DFT in our DFT code, at the one k-point (¼, ¼, ¼) and at the film's own fixed lattice. r²SCAN found the structures, with the middle of a smooth cutoff at 330 eV in the searches and then at 540 eV. HSE06, DD-PBE0 and HISS are single points at those structures, at 510 eV. DD-PBE0 has 1/ε∞ = 0.276 of exact exchange, by the film's calculated ε∞, and HISS is a double range-separated hybrid. An even number of electrons was relaxed without spin, and then tested for a lower magnetic state in r²SCAN, but not in the hybrids. \"HSE06, relaxed\" is no single point, but has each structure converged again in HSE06. At each charge DFT relaxed starting structures about the site. Where a first round of those gave a form of the wanted sort, with an even number of electrons, a learned potential proposed more. The lowest form of that sort was taken, which needn't be the lowest in the cell. Where hops were searched, it then settled, step by step, into any lower minimum that it reaches with its charge kept, either over less than 0.2 eV or, if that minimum is no hop away, by a way no higher than its lowest hop. The film wasn't annealed about it. At +1 it's the ion F⁻ at the chosen O's site, or within 2.5 Å of it. At −1, r²SCAN searched for a form that traps two further electrons on metals, of which one lies within 4.2 Å of that site or of the ion. Where there is none, or the level (+1/−1) lies over the conduction edge, it's a shallow donor as far as this search shows, and any such trap is at most metastable. Its starts had the ion at or beside its site, so that form and level are for an ion that has had no time to diffuse away. Parting into a neutral vacancy and a distant ion is often lower, and is estimated apart, where both were calculated. That adds the vacancy's formation energy to that of the added ion that is its cell's lowest in r²SCAN, with no interaction or barrier. Charge 0 wasn't searched, since all three traps of one electron that we tested gave it to the band in a larger cell. A formation energy has the Fermi level at the same method's conduction edge, counts F from ½F₂ and O from ½O₂ at rest, and has Kumagai and Oba's correction for a charge's images. A level (q/q′) is the Fermi level at which those charges' lowest forms tie. Unless they say otherwise, levels are counted from the same method's conduction edge in the perfect cell, with its atoms at rest, so a positive one is in the band. The valence edge is that cell's highest filled level, and a level under it means that the holes would rather be in the band. Two charges' forms may lie at different places, and what is calculated from both then includes the energy of that move. The edges are from a 2×2×2 mesh through Γ. Electrons that spread over more than a quarter of the atoms are the band's, and give no value. Atoms' charges and spins, lengths and harmonic wavenumbers are r²SCAN's, the last with all but the defect's own atoms held. A free energy adds the ideal gases, those atoms' modes and an O₂'s spin states, less the chosen O's three modes for each O of the film that those atoms include or replace, and no other change in the film's vibrations or edges. To see whether the glass itself had relaxed, each of r²SCAN's forms was undone and relaxed, which can miss a gain. A form one hop away wasn't, and may include one. It's the end of a hop that was recorded, and others may end lower. In, Ga and Zn count as bonded to O, F or N within 2.65, 2.35 and 2.5 Å, and to Cl within 0.35 more. Two anions are bonded within 2.1 Å, or 2.3 with Cl. A metal's count of O leaves out an added O₂. Its bond to O is broken or made if it passes that length by 0.15 Å on both sides. Coordinates are in Å from the middle of the defect's anions, or from the O that has most of a lone hole, as are a form's distances to the chosen site and to other forms. The film's change leaves out any atom that is added or taken out, with its bonds.", "film's_making": "The film is modelled by 8 cubic, periodic and stoichiometric cells of 168 atoms, with no surface and no hydrogen of their own. A learned potential cooled each from a melt, at 10 K/ps from 1,900 to 700 K, at no pressure. r²SCAN relaxed the cells to zero pressure, though a cube keeps a shear stress of about 1 GPa, and aged them: it put a vacancy (neutral, and +2) or a proton at each O, or a hydride beside each metal atom, relaxed, undid that and relaxed again, and kept any form that was over 0.04 eV lower with no O–O or metal–metal bond. A wider search can still find lower ones. A sputtered or ALD film isn't made so, and its structure may differ.", "known_errors": "At 30 sites of ten such defects in three compositions, r²SCAN's search was repeated with up to twice the starts and other random shakes. Of their 55 forms, 51 kept their energy within 0.05 eV. The other four differed by 0.3 to 0.5 eV (20 to 35% of r²SCAN's mean gap), two each way, so a search can miss a lower form. The two that fell were among the five traps beside F or Cl, so the level (+1/−1) may well be too high, there by 0.15 eV. In cells four times as large, relaxed again in r²SCAN at the lower cutoff and with no new search, 55 formation energies moved by 0.13 eV, and 39 levels by 0.12 (root mean squares; both about 9% of that gap). Those of charged added O, of two holes and of two trapped electrons moved by up to 0.5. At the same structures, 16 r²SCAN levels differed in VASP by 0.04 eV, and 47 formation energies by 0.08 (root mean squares; 3 and 6% of that gap). From each method's conduction edge, 27 two-electron levels of added O, and of N, F or Cl in an O's place, lay on average 0.60 eV higher in r²SCAN than in the RPA with G₀W₀'s edge, and 0.42 higher in HSE06 (20 and 14% of G₀W₀'s gap). DD-PBE0's and HISS's differed from the RPA's by 2 and 4% of it (root mean squares).", "lab_check": "No energy or level of this defect in an amorphous film was compared with a measurement, so those and their trends with composition are unchecked. In crystals, the enthalpies of making ZnF₂ and GaF₃ from their metals' oxides and F₂, with O₂ given off, were compared with measured ones, at 298 K and with r²SCAN's harmonic modes. HSE06's were 2.5% off (0.05 eV for each F; a root mean square), within our bar of 0.2 eV, r²SCAN's and DD-PBE0's 3%, and HISS's 6%. In crystalline In₂O₃ and ZnO, r²SCAN's search found no form that traps further electrons. That agrees with measured films of In₂O₃ and (Mg,Zn)O, in which F is a shallow donor, though most of their F gives no carrier. HSE06's gap of amorphous InGaZnO₄ is 21% under measured ones, and DD-PBE0's and HISS's are 8 to 9% over.", "cell": {"atoms": "In24 Ga24 Zn24 O96", "side_Å": 12.75, "film's_density_g/cm³": 5.84}, "site": "cell 6, site 119 (In3Zn), an O that was chosen at random, apart from its cell's others", "that_O_in_the_perfect_film": {"its_metals_(and_how_many_O_each_has)": "Zn at 1.91 Å (4 O), In at 2.16 Å (6 O), In at 2.16 Å (6 O), In at 2.29 Å (6 O)", "Bader_charge_e": -1.3, "electron's_potential_energy_over_the_mean_at_O_eV": 0.02, "atoms_within_3.5_Å_of_it_xyz": "O 0.00 0.00 0.00; Zn 0.26 -0.30 1.87; In -0.28 -1.47 -1.56; In -1.63 1.39 -0.31; In 1.66 1.57 -0.17; O 0.00 2.47 -1.16; O 1.85 0.92 1.79; O -1.52 0.22 -2.33; O -1.65 -2.49 -0.05; O 2.18 0.63 -2.00; Zn 0.30 1.22 -2.79; O 0.84 -2.16 2.05; O 1.31 -2.67 -0.98; O -1.49 2.40 1.56; Ga 2.11 -2.42 0.66; O -3.31 0.16 -0.39; O 3.24 -1.02 0.58; O -0.82 0.02 3.40"}, "cell's_gap_eV": {"r²SCAN": 1.39, "HSE06": 2.47, "DD-PBE0": 3.43, "HISS": 3.43, "HSE06, relaxed": 2.52}, "calculated_static_permittivity_in_the_correction": 13.1, "charges": [{"charge": "+1", "starting_structures": "21", "it_is": "a fluoride ion", "its_anions": [{"atom": "F", "its_metals_(and_how_many_O_each_has)": "Zn at 2.01 Å (3 O), In at 2.28 Å (5 O), In at 2.31 Å (5 O), In at 2.58 Å (5 O)", "Bader_charge_e": -0.81}], "from_the_chosen_site_Å": 0.14, "film's_change": {"furthest_move": "Zn by 0.22 Å"}, "atoms_within_3.5_Å_xyz": "F 0.00 0.00 0.00; Zn 0.44 -0.19 1.95; In -1.64 1.54 -0.39; In -0.25 -1.49 -1.75; In 1.80 1.83 -0.28; O -1.41 0.27 -2.29; O 1.90 1.03 1.63; O 0.04 2.51 -1.19; O -1.56 -2.40 -0.18; O 0.91 -2.06 1.93; O 1.37 -2.54 -1.09; O 2.21 0.73 -2.04; Zn 0.35 1.28 -2.87; O -1.38 2.46 1.46; Ga 2.18 -2.31 0.56; O -3.27 0.26 -0.46; O -0.80 0.12 3.32; Zn -0.85 -2.93 1.58; O 3.30 -0.91 0.48", "its_own_atoms'_wavenumbers_cm⁻¹": [390, 273, 190], "formation_energy_eV": {"r²SCAN": -0.92, "HSE06": -0.73, "DD-PBE0": -0.34, "HISS": -0.39, "HSE06, relaxed": -0.71}, "of_which_the_images'_correction_in_r²SCAN_eV": 0.12, "to_add_for_a_free_energy_eV": {"against": "1 bar of F₂ and 0.2 bar of O₂", "100 °C": -0.07, "250 °C": -0.1, "400 °C": -0.13}}, {"charge": "−1", "starting_structures": "53, of which 40 shared their charge with a band, or had no bond to hold it", "it_is": "a fluoride ion, with two electrons trapped near it", "its_anions": [{"atom": "F", "its_metals_(and_how_many_O_each_has)": "Zn at 2.11 Å (2 O), In at 2.25 Å (5 O), In at 2.33 Å (5 O), In at 2.58 Å (5 O)", "Bader_charge_e": -0.82}], "trapped_electrons": {"of_the_highest_filled_level": "Zn with 2 O has 18% (and gains 0.55 e), Ga with 3 O has 14% (and gains 0.60 e), Zn with 4 O has 5% (and gains 0.06 e)", "closest_of_those_metals": "Zn–Ga at 2.31 Å, against 2.93 in the perfect film"}, "from_the_chosen_site_Å": 0.14, "film's_change": {"furthest_move": "O by 1.94 Å", "move_over_0.5_Å": "3 O, 1 In and 1 Ga", "bonds_broken": "1 In–O, 1 Ga–O and 2 Zn–O", "bonds_made": "3 In–O and 2 Ga–O"}, "atoms_within_3.5_Å_xyz": "F 0.00 0.00 0.00; Zn 0.39 -0.19 2.07; In -0.26 -1.48 -1.68; In -1.69 1.57 -0.38; In 1.81 1.82 -0.27; O 1.95 0.99 1.61; O -1.43 0.30 -2.30; O 0.02 2.53 -1.11; O -1.60 -2.38 -0.15; O 0.89 -2.04 1.94; O 1.37 -2.54 -1.04; O 2.17 0.74 -2.04; Zn 0.33 1.28 -2.85; Ga 2.19 -2.32 0.60; O -3.29 0.27 -0.48; O -1.70 2.43 1.54; Zn -0.91 -2.86 1.64; Ga -0.96 1.45 2.96", "its_own_atoms'_wavenumbers_cm⁻¹": [345, 272, 187], "trapped_electrons'_Kohn–Sham_level_from_the_conduction_edge_eV": {"r²SCAN": -0.94, "HSE06": -1.67, "DD-PBE0": -2.55, "HISS": -2.33, "HSE06, relaxed": -1.55}, "formation_energy_eV": {"r²SCAN": 1.4, "HSE06": 1.4, "DD-PBE0": 1.04, "HISS": 1.34, "HSE06, relaxed": 1.32}, "of_which_the_images'_correction_in_r²SCAN_eV": 0.05, "to_add_for_a_free_energy_eV": {"against": "1 bar of F₂ and 0.2 bar of O₂", "100 °C": -0.07}}], "between_the_charges'_forms_in_r²SCAN_Å": {"+1 and −1": 0.1}, "levels_from_the_conduction_edge_eV": {"(+1/−1)": {"r²SCAN": 1.16, "HSE06": 1.06, "DD-PBE0": 0.69, "HISS": 0.87, "HSE06, relaxed": 1.01}}, "stablest_of_these_charges_at_the_conduction_edge,_before_any_hop": {"r²SCAN": "+1", "HSE06": "+1", "DD-PBE0": "+1", "HISS": "+1", "HSE06, relaxed": "+1"}, "those_methods_agree_on_it": true, "formation_energy_of_this_site's_bare_vacancy,_before_any_settling_elsewhere,_by_charge_eV": {"+2": {"r²SCAN": 4.41, "HSE06": 4.59, "DD-PBE0": 5.45, "HISS": 5.71, "HSE06, relaxed": 4.62}, "0": {"r²SCAN": 3.89, "HSE06": 3.65, "DD-PBE0": 3.72, "HISS": 4.14, "HSE06, relaxed": 3.64}}, "energy_of_filling_it_from_½F₂,_with_electrons_at_the_conduction_edge_eV": {"from charge 0 to +1": {"r²SCAN": -4.81, "HSE06": -4.38, "DD-PBE0": -4.06, "HISS": -4.53, "HSE06, relaxed": -4.35}, "from charge +2 to +1": {"r²SCAN": -5.32, "HSE06": -5.31, "DD-PBE0": -5.79, "HISS": -6.09, "HSE06, relaxed": -5.32}}, "if_it_parts_into_that_vacancy_and_a_distant_ion": {"added_ions_compared_in_this_cell": 4, "formation_energy_of_the_lowest_at_−1_eV": {"r²SCAN": -3.01, "HSE06": -2.96, "DD-PBE0": -3.42, "HISS": -3.65, "HSE06, relaxed": -3.0}, "its_sum_with_the_neutral_vacancy's_eV": {"r²SCAN": 0.88, "HSE06": 0.69, "DD-PBE0": 0.3, "HISS": 0.49, "HSE06, relaxed": 0.65}, "that_sum_over_the_searched_form_at_−1_eV": {"r²SCAN": -0.51, "HSE06": -0.71, "DD-PBE0": -0.74, "HISS": -0.85, "HSE06, relaxed": -0.67}, "level_(+1/−1)_with_that_sum,_from_the_conduction_edge_eV": {"r²SCAN": 0.9, "HSE06": 0.71, "DD-PBE0": 0.32, "HISS": 0.44, "HSE06, relaxed": 0.68}}, "notes": ["At charge −1, the film doesn't go back once the defect is undone, but in r²SCAN stays 2.17 eV over where it began.", "In r²SCAN, HSE06, DD-PBE0, HISS and relaxed HSE06 it's a shallow donor here, unless the ion can leave its site behind, and this form at −1 is at most metastable."], "note_on_the_runs": "A run of rough relaxations has up to four, with the time of all and the steps of the longest.", "run_times": ["rough r²SCAN relaxations of a search, in our DFT code, 31 runs (168 atoms): 53 to 2,023 s each on 4 vCPUs (AMD EPYC, Intel Xeon).", "relaxations with a learned potential, and not DFT (168 atoms): 8 s on one shared H100.", "r²SCAN relaxation and single point, in our DFT code, 3 runs (168 atoms): 175 to 377 s each on 8 vCPUs (AMD EPYC, Intel Xeon).", "single points in HSE06, DD-PBE0, HISS, with the search for lower states, in our DFT code, 2 runs (168 atoms): 43 to 46 s each on one H100.", "HSE06 relaxation and single point, in our DFT code, 2 runs (168 atoms): 26 to 33 s each on one H100.", "r²SCAN force constants by finite differences, in our DFT code, 3 runs (168 atoms): 231 to 395 s each on 8 vCPUs (AMD EPYC, Intel Xeon).", "the molecule F₂ in each method, with its modes, in our DFT code (2 atoms): 120 s on 8 vCPUs (AMD EPYC).", "the molecule O₂ in each method, in our DFT code (2 atoms): 231 s on 8 vCPUs (AMD EPYC).", "r²SCAN relaxation and single point, in our DFT code (168 atoms): 17 s on one H100.", "single points in HSE06, DD-PBE0, HISS, with the search for lower states, in our DFT code (168 atoms): 39 s on one H200.", "HSE06 relaxation and single point, in our DFT code (168 atoms): 20 s on one H200.", "single points in r²SCAN, HSE06, DD-PBE0, HISS, with the search for lower states, in our DFT code (168 atoms): 146 s on one H100.", "single points in HSE06, with the search for lower states, in our DFT code (168 atoms): 40 s on one H100."]}